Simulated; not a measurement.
{"formula": "Sc4CuGa3", "space_group": "R-3m", "property": "Bader charges", "method": {"name": "r²SCAN, with Bader's analysis of the density", "program": "our DFT code", "known_error": "In our tests on over 100 crystals, our DFT code's and VASP's mean charges of an element differed by 0.01 e in the median, and by about 0.3 e at most, in perchlorates, where our DFT code's match a calculation with all the electrons."}, "notes": ["Sites are numbered by element in the order of the structure's list, and are given only where an element's atoms differ by 0.05 e or more.", "A Bader charge is not an oxidation state: in a salt it's usually smaller, and in an alloy it also counts how the atoms share the space.", "Our own script averages the atoms' charges, and gives any maximum of the density on a bond between two like atoms of a non-metal or metalloid to those atoms.", "Electrons between the atoms, as in an electride, count as an atom's unless the density has a maximum there."], "values": {"mean_charges_e": {"Sc": 1.43, "Cu": -1.25, "Ga": -1.49}, "charges_of_unlike_sites_e": {"Ga1": -1.44, "Ga2": -1.51}, "mean_basin_volumes_Å3": {"Sc": 12.0, "Cu": 21.7, "Ga": 25.5}}, "structure": {"cell": {"a": 4.688, "c": 23.058}, "sites": [["Sc", "6c", 0, 0, 0.1235], ["Sc", "6c", 0, 0, 0.3738], ["Cu", "3a", 0, 0, 0], ["Ga", "3b", 0, 0, 0.5], ["Ga", "6c", 0, 0, 0.2525]], "relaxed_in": "r²SCAN", "starting_structure": "a calculated one from the Alexandria database"}, "ground_state": {"method": "r²SCAN", "program": "our DFT code", "energy_above_hull_meV_per_atom": 48, "magnetic_order": "none"}, "run_times": {"this_property": ["Our DFT code, r²SCAN single point with Bader charges (8 atoms, 784 k-points): 25 s on 4 vCPUs (AMD EPYC)."]}}